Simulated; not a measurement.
{"series": "Crystals in Fd-3m with 2 Li and 2 X in the primitive cell: Hall coefficients", "what_changes": "the element X, and at times its site or the structure's type", "about": "These values are gathered from the members' own records, and the series may have further members that aren't given here. A pair of members is compared in the methods that have both. The methods disagree on it if two put it in opposite orders, each by more than any stated margin, and it's otherwise too close to tell if one is within that margin. Signs are counted likewise. A percentage is null where the mean size is within the margin. Agreement between methods doesn't show that they're right.", "quantities": [{"quantity": "the mean weak-field Hall coefficient at 295 K, for equal mean free paths, in 1e-10 m³/C", "methods_and_checks": ["Plane-wave PAW DFT, on perfect crystals at zero pressure, some of which may really be disordered, or stable only at another pressure or temperature. The main method is r²SCAN. Every method takes the main one's 0 K lattice. The transport is semiclassical, and the scattering isn't calculated: all states are assumed to have equal paths. The mean is a third of the Hall tensor's trace, and is negative for electrons. Our Hall coefficients missed their lab check, which was fixed beforehand for equal paths. In 15 nonmagnetic compounds at room temperature, two of them silicides and none an aluminide, the main method's differed from the measured ones by a median 59%, with one sign wrong, and 5 of 14 elements' signs were wrong too. For equal times the compounds' differed by 57%, with no sign wrong. With the phonons' own scattering they differed by 39%, with no sign wrong, in the 14 that gave a value. Most of the measurements are of films or were read off figures, and three doubtful ones were left out. Other studies of three of our worst misses, which we looked for only afterwards, differ from those used by up to tenfold and lie nearer to ours, so these figures may overstate our errors up to twofold."], "members": [{"member": "LiAl (Fd-3m)", "note": "The mean Hall coefficient's sign depends on the scattering: r²SCAN's for equal paths is the opposite of that for equal times and the phonons' own scattering in r²SCAN, PBEsol and RPBE, and so may be wrong. In r²SCAN its bands' parts of the mean Hall coefficient for equal paths nearly cancel, so unequal scattering could change even its sign.", "r²SCAN": -1.5, "PBEsol": -2.18, "LAK": 1.23, "HSE06": 1.2}, {"member": "LiZn (Fd-3m)", "note": "In HSE06 the program warned of a possible lower state, with a gap or unpaired spins, though true metals can get that warning too. None was searched for.", "r²SCAN": 0.508, "PBEsol": 0.505, "LAK": 0.522, "HSE06": 0.514}, {"member": "LiGa (Fd-3m)", "note": "At 0 K, finer settings move r²SCAN's Hall tensor for equal paths by over 5% of its largest component. In r²SCAN its bands' parts of the mean Hall coefficient for equal paths nearly cancel, so unequal scattering could change even its sign.", "r²SCAN": 8.66, "PBEsol": -7.41, "LAK": 7.99, "HSE06": 21.0, "r²SCAN with spin–orbit coupling": 7.11}, {"member": "LiCd (Fd-3m)", "note": "In HSE06 the program warned of a possible lower state, with a gap or unpaired spins, though true metals can get that warning too. None was searched for.", "r²SCAN": 0.66, "PBEsol": 0.655, "LAK": 0.678, "HSE06": 0.664, "r²SCAN with spin–orbit coupling": 0.67}, {"member": "LiIn (Fd-3m)", "note": "Its lattice has imaginary harmonic phonons at 295 K in r²SCAN, PBEsol and RPBE, of up to 3.7i meV. Whether the real crystal keeps this structure wasn't calculated. In r²SCAN and RPBE the program warned that its phonons hadn't converged with their meshes. The mean Hall coefficient's sign depends on the scattering: r²SCAN's for equal paths is the opposite of that for equal times, and so may be wrong. In r²SCAN its bands' parts of the mean Hall coefficient for equal paths nearly cancel, so unequal scattering could change even its sign.", "r²SCAN": -1.3, "PBEsol": -6.41, "LAK": -1.14, "HSE06": -0.666, "r²SCAN with spin–orbit coupling": -3.88}], "agreement": {"margin": 0.05, "all methods": {"on_each_member's_sign": {"agree": 3, "disagree": 2}, "on_each_pair's_order": {"agree": 3, "disagree": 7}}, "PBEsol against r²SCAN": {"on_each_member's_sign": {"agree": 4, "disagree": 1}, "on_each_pair's_order": {"agree": 5, "disagree": 5}, "mean_difference": -4.37, "mean_absolute_difference_as_percent_of_the_mean_size": 173.2, "mean_absolute_difference_in_changes_between_members_as_percent_of_their_mean_size": 167.1}, "LAK against r²SCAN": {"on_each_member's_sign": {"agree": 4, "disagree": 1}, "on_each_pair's_order": {"agree": 7, "disagree": 3}, "mean_difference": 0.45, "mean_absolute_difference_as_percent_of_the_mean_size": 28.4, "mean_absolute_difference_in_changes_between_members_as_percent_of_their_mean_size": 31.2}, "HSE06 against r²SCAN": {"on_each_member's_sign": {"agree": 4, "disagree": 1}, "on_each_pair's_order": {"agree": 7, "disagree": 3}, "mean_difference": 3.14, "mean_absolute_difference_as_percent_of_the_mean_size": 124.2, "mean_absolute_difference_in_changes_between_members_as_percent_of_their_mean_size": 122.8}, "r²SCAN with spin–orbit coupling against r²SCAN": {"on_each_member's_sign": {"agree": 3, "disagree": 0}, "on_each_pair's_order": {"agree": 3, "disagree": 0}, "mean_difference": -1.37, "mean_absolute_difference_as_percent_of_the_mean_size": 39.0, "mean_absolute_difference_in_changes_between_members_as_percent_of_their_mean_size": 26.0}}}, {"quantity": "the mean weak-field Hall coefficient at 295 K, for equal relaxation times, in 1e-10 m³/C", "methods_and_checks": ["Plane-wave PAW DFT, on perfect crystals at zero pressure, some of which may really be disordered, or stable only at another pressure or temperature. The main method is r²SCAN. Every method takes the main one's 0 K lattice. The transport is semiclassical, and the scattering isn't calculated: all states are assumed to have equal times. The mean is a third of the Hall tensor's trace, and is negative for electrons. Our Hall coefficients missed their lab check, which was fixed beforehand for equal paths. In 15 nonmagnetic compounds at room temperature, two of them silicides and none an aluminide, the main method's differed from the measured ones by a median 59%, with one sign wrong, and 5 of 14 elements' signs were wrong too. For equal times the compounds' differed by 57%, with no sign wrong. With the phonons' own scattering they differed by 39%, with no sign wrong, in the 14 that gave a value. Most of the measurements are of films or were read off figures, and three doubtful ones were left out. Other studies of three of our worst misses, which we looked for only afterwards, differ from those used by up to tenfold and lie nearer to ours, so these figures may overstate our errors up to twofold."], "members": [{"member": "LiAl (Fd-3m)", "note": "The mean Hall coefficient's sign depends on the scattering: r²SCAN's for equal paths is the opposite of that for equal times and the phonons' own scattering in r²SCAN, PBEsol and RPBE, and so may be wrong. In r²SCAN its bands' parts of the mean Hall coefficient for equal paths nearly cancel, so unequal scattering could change even its sign.", "r²SCAN": 34.9, "PBEsol": 19.2, "LAK": 52.4, "HSE06": 50.8}, {"member": "LiZn (Fd-3m)", "note": "In HSE06 the program warned of a possible lower state, with a gap or unpaired spins, though true metals can get that warning too. None was searched for.", "r²SCAN": 0.912, "PBEsol": 0.935, "LAK": 0.816, "HSE06": 0.827}, {"member": "LiGa (Fd-3m)", "note": "At 0 K, finer settings move r²SCAN's Hall tensor for equal paths by over 5% of its largest component. In r²SCAN its bands' parts of the mean Hall coefficient for equal paths nearly cancel, so unequal scattering could change even its sign.", "r²SCAN": 109.0, "PBEsol": 32.4, "LAK": 82.9, "HSE06": 124.0, "r²SCAN with spin–orbit coupling": 100.0}, {"member": "LiCd (Fd-3m)", "note": "In HSE06 the program warned of a possible lower state, with a gap or unpaired spins, though true metals can get that warning too. None was searched for.", "r²SCAN": 1.17, "PBEsol": 1.22, "LAK": 0.977, "HSE06": 1.09, "r²SCAN with spin–orbit coupling": 1.11}, {"member": "LiIn (Fd-3m)", "note": "Its lattice has imaginary harmonic phonons at 295 K in r²SCAN, PBEsol and RPBE, of up to 3.7i meV. Whether the real crystal keeps this structure wasn't calculated. In r²SCAN and RPBE the program warned that its phonons hadn't converged with their meshes. The mean Hall coefficient's sign depends on the scattering: r²SCAN's for equal paths is the opposite of that for equal times, and so may be wrong. In r²SCAN its bands' parts of the mean Hall coefficient for equal paths nearly cancel, so unequal scattering could change even its sign.", "r²SCAN": 44.8, "PBEsol": 18.8, "LAK": 38.5, "HSE06": 41.7, "r²SCAN with spin–orbit coupling": 36.8}], "agreement": {"margin": 0.05, "all methods": {"on_each_member's_sign": {"agree": 5, "disagree": 0}, "on_each_pair's_order": {"agree": 9, "disagree": 1}}, "PBEsol against r²SCAN": {"on_each_member's_sign": {"agree": 5, "disagree": 0}, "on_each_pair's_order": {"agree": 9, "disagree": 1}, "mean_difference": -23.6, "mean_absolute_difference_as_percent_of_the_mean_size": 62.0, "mean_absolute_difference_in_changes_between_members_as_percent_of_their_mean_size": 69.0}, "LAK against r²SCAN": {"on_each_member's_sign": {"agree": 5, "disagree": 0}, "on_each_pair's_order": {"agree": 9, "disagree": 1}, "mean_difference": -3.04, "mean_absolute_difference_as_percent_of_the_mean_size": 26.3, "mean_absolute_difference_in_changes_between_members_as_percent_of_their_mean_size": 36.0}, "HSE06 against r²SCAN": {"on_each_member's_sign": {"agree": 5, "disagree": 0}, "on_each_pair's_order": {"agree": 9, "disagree": 1}, "mean_difference": 5.53, "mean_absolute_difference_as_percent_of_the_mean_size": 17.9, "mean_absolute_difference_in_changes_between_members_as_percent_of_their_mean_size": 20.4}, "r²SCAN with spin–orbit coupling against r²SCAN": {"on_each_member's_sign": {"agree": 3, "disagree": 0}, "on_each_pair's_order": {"agree": 3, "disagree": 0}, "mean_difference": -5.69, "mean_absolute_difference_as_percent_of_the_mean_size": 11.0, "mean_absolute_difference_in_changes_between_members_as_percent_of_their_mean_size": 8.3}}}, {"quantity": "the mean weak-field Hall coefficient at 295 K, for the phonons' own scattering, in 1e-10 m³/C", "methods_and_checks": ["Plane-wave PAW DFT, on perfect crystals at zero pressure, some of which may really be disordered, or stable only at another pressure or temperature. The main method is r²SCAN. The linearised Boltzmann equation was solved at 295 K, at each functional's own 0 K lattice and without spin–orbit coupling, with harmonic phonons and their couplings from density-functional perturbation theory. It leaves out thermal expansion, anharmonicity, defects and all other scattering. The mean is a third of the Hall tensor's trace, and is negative for electrons. Our Hall coefficients missed their lab check, which was fixed beforehand for equal paths. In 15 nonmagnetic compounds at room temperature, two of them silicides and none an aluminide, the main method's differed from the measured ones by a median 59%, with one sign wrong, and 5 of 14 elements' signs were wrong too. For equal times the compounds' differed by 57%, with no sign wrong. With the phonons' own scattering they differed by 39%, with no sign wrong, in the 14 that gave a value. Most of the measurements are of films or were read off figures, and three doubtful ones were left out. Other studies of three of our worst misses, which we looked for only afterwards, differ from those used by up to tenfold and lie nearer to ours, so these figures may overstate our errors up to twofold."], "members": [{"member": "LiAl (Fd-3m)", "r²SCAN": 32.1, "PBEsol": 16.7, "RPBE": 16.8}, {"member": "LiZn (Fd-3m)", "note": "In HSE06 the program warned of a possible lower state, with a gap or unpaired spins, though true metals can get that warning too. None was searched for.", "r²SCAN": 1.1, "PBEsol": 1.08, "RPBE": 1.18}, {"member": "LiGa (Fd-3m)", "r²SCAN": 174.0, "PBEsol": 58.8, "RPBE": 11.5}, {"member": "LiCd (Fd-3m)", "note": "In HSE06 the program warned of a possible lower state, with a gap or unpaired spins, though true metals can get that warning too. None was searched for.", "r²SCAN": 1.54, "PBEsol": 1.5, "RPBE": 1.54}, {"member": "LiIn (Fd-3m)", "note": "Its lattice has imaginary harmonic phonons at 295 K in r²SCAN, PBEsol and RPBE, of up to 3.7i meV. Whether the real crystal keeps this structure wasn't calculated. In r²SCAN and RPBE the program warned that its phonons hadn't converged with their meshes. There's no value in r²SCAN, PBEsol and RPBE."}], "agreement": {"margin": 0.05, "all methods": {"on_each_member's_sign": {"agree": 4, "disagree": 0}, "on_each_pair's_order": {"agree": 5, "disagree": 1}}, "PBEsol against r²SCAN": {"on_each_member's_sign": {"agree": 4, "disagree": 0}, "on_each_pair's_order": {"agree": 6, "disagree": 0}, "mean_difference": -32.7, "mean_absolute_difference_as_percent_of_the_mean_size": 62.6, "mean_absolute_difference_in_changes_between_members_as_percent_of_their_mean_size": 65.7}, "RPBE against r²SCAN": {"on_each_member's_sign": {"agree": 4, "disagree": 0}, "on_each_pair's_order": {"agree": 5, "disagree": 1}, "mean_difference": -44.4, "mean_absolute_difference_as_percent_of_the_mean_size": 85.2, "mean_absolute_difference_in_changes_between_members_as_percent_of_their_mean_size": 91.6}}}, {"quantity": "the transverse magnetoresistance at 295 K, in 10 T and for a path of 10 nm, in %", "methods_and_checks": ["Plane-wave PAW DFT, on perfect crystals at zero pressure, some of which may really be disordered, or stable only at another pressure or temperature. The main method is r²SCAN. Every method takes the main one's 0 K lattice. The transport is semiclassical, and the scattering isn't calculated: all states are assumed to have equal paths. It's a mean over three axes at right angles, and has no lab check."], "members": [{"member": "LiAl (Fd-3m)", "r²SCAN": 4.2, "PBEsol": 3.6, "LAK": 5.0, "HSE06": 5.0}, {"member": "LiZn (Fd-3m)", "note": "In HSE06 the program warned of a possible lower state, with a gap or unpaired spins, though true metals can get that warning too. None was searched for.", "r²SCAN": 0.44, "PBEsol": 0.43, "LAK": 0.45, "HSE06": 0.46}, {"member": "LiGa (Fd-3m)", "r²SCAN": 6.7, "PBEsol": 4.9, "LAK": 5.5, "HSE06": 6.7, "r²SCAN with spin–orbit coupling": 6.3}, {"member": "LiCd (Fd-3m)", "note": "In HSE06 the program warned of a possible lower state, with a gap or unpaired spins, though true metals can get that warning too. None was searched for.", "r²SCAN": 0.52, "PBEsol": 0.5, "LAK": 0.56, "HSE06": 0.54, "r²SCAN with spin–orbit coupling": 0.45}, {"member": "LiIn (Fd-3m)", "note": "Its lattice has imaginary harmonic phonons at 295 K in r²SCAN, PBEsol and RPBE, of up to 3.7i meV. Whether the real crystal keeps this structure wasn't calculated. In r²SCAN and RPBE the program warned that its phonons hadn't converged with their meshes.", "r²SCAN": 4.7, "PBEsol": 4.2, "LAK": 4.3, "HSE06": 4.5, "r²SCAN with spin–orbit coupling": 4.2}], "agreement": {"margin": 0.01, "all methods": {"on_each_member's_sign": {"agree": 5, "disagree": 0}, "on_each_pair's_order": {"agree": 9, "disagree": 1}}, "PBEsol against r²SCAN": {"on_each_member's_sign": {"agree": 5, "disagree": 0}, "on_each_pair's_order": {"agree": 10, "disagree": 0}, "mean_difference": -0.586, "mean_absolute_difference_as_percent_of_the_mean_size": 17.7, "mean_absolute_difference_in_changes_between_members_as_percent_of_their_mean_size": 24.9}, "LAK against r²SCAN": {"on_each_member's_sign": {"agree": 5, "disagree": 0}, "on_each_pair's_order": {"agree": 9, "disagree": 1}, "mean_difference": -0.15, "mean_absolute_difference_as_percent_of_the_mean_size": 14.8, "mean_absolute_difference_in_changes_between_members_as_percent_of_their_mean_size": 26.6}, "HSE06 against r²SCAN": {"on_each_member's_sign": {"agree": 5, "disagree": 0}, "on_each_pair's_order": {"agree": 9, "disagree": 1}, "mean_difference": 0.128, "mean_absolute_difference_as_percent_of_the_mean_size": 6.3, "mean_absolute_difference_in_changes_between_members_as_percent_of_their_mean_size": 12.1}, "r²SCAN with spin–orbit coupling against r²SCAN": {"on_each_member's_sign": {"agree": 3, "disagree": 0}, "on_each_pair's_order": {"agree": 3, "disagree": 0}, "mean_difference": -0.323, "mean_absolute_difference_as_percent_of_the_mean_size": 8.1, "mean_absolute_difference_in_changes_between_members_as_percent_of_their_mean_size": 7.0}}}]}